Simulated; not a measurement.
{"formula": "Ti3ReRh2", "space_group": "P4/mmm", "property": "electric field gradients and quadrupole couplings", "method": {"name": "r²SCAN", "program": "dft", "known_error": "In our tests on 74 crystals, 83 quadrupole couplings of various elements lay typically 10% from the measured ones, and within 25% four times in five, though small ones can be far off."}, "notes": ["The gradients are for atoms at rest. Vzz is the tensor's principal value of largest size. A coupling is the size of eQVzz/h, for the isotope's tabulated quadrupole moment Q (Stone, IAEA, INDC(NDS)-0833, 2021). A site's number counts its element's sites in the structure's order. The gradients are calculated with harder PAW data than usual, which can change the gradients at elements other than Re by about a tenth.", "Spin–orbit coupling is left out, which can move the gradients at and beside Re. In our tests it moved some heavy elements' by next to nothing, and Bi's in Bi₂Se₃ by over half."], "caution": "Some of these results are doubtful; see the notes after them.", "values": {"sites": {"Ti1": {"Vzz_1e21_V_per_m2": 0.81, "asymmetry": 0.0, "isotope": "49Ti", "quadrupole_coupling_size_MHz": 4.83, "highest_NQR_line_MHz": 1.03}, "Ti2": {"Vzz_1e21_V_per_m2": 0.24, "asymmetry": 0.0, "isotope": "49Ti", "quadrupole_coupling_size_MHz": 1.45, "highest_NQR_line_MHz": 0.311}, "Re": {"Vzz_1e21_V_per_m2": 17.4, "asymmetry": 0.0, "Vzz_axis": "along c", "isotope": "187Re", "quadrupole_coupling_size_MHz": 817, "highest_NQR_line_MHz": 245}, "Rh": {"Vzz_1e21_V_per_m2": -5.13, "asymmetry": 0.0}}}, "structure": {"cell": {"a": 3.112, "c": 9.176}, "sites": [["Ti", "1a", 0, 0, 0], ["Ti", "2g", 0, 0, 0.3381], ["Re", "1d", 0.5, 0.5, 0.5], ["Rh", "2h", 0.5, 0.5, 0.1618]], "relaxed_in": "r²SCAN", "starting_structure": "a calculated one from the Alexandria database"}, "ground_state": {"method": "r²SCAN", "program": "dft", "energy_above_hull_meV_per_atom": 6, "magnetic_order": "none"}, "notes_on_the_results": {"notes": ["By Löwdin's projections, Re's d orbitals hold 6.20 electrons, and dxy + dx²−y² − (dxz + dyz)/2 − dz² is −0.05, with z along the axis of Vzz. These counts move charge from anions to cations, so they compare only between sites with like neighbours, and to about 0.03 electron. A positive imbalance makes Vzz more positive, but uneven p orbitals, which aren't counted, often outweigh it.", "At Ti1, Ti2 and Rh, a coarser mesh of k-points may change the gradient by up to a quarter, or by 0.04 × 10²¹ V/m² where it is small."]}, "run_times": {"this_property": ["r²SCAN single point with electric field gradients (6 atoms, 4,332 k-points, 800 eV cutoff): 19 s on 16 vCPUs (Intel Xeon).", "r²SCAN single point with electric field gradients (6 atoms, 2,000 k-points, 800 eV cutoff): 54 s on 4 vCPUs (Intel Xeon).", "r²SCAN single point (6 atoms, 968 k-points): 17 s on 4 vCPUs (Intel Xeon).", "Together these used 9.8 vCPU-minutes."]}}